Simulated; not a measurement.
{"formula": "Ti5FeCo4", "space_group": "P4/mmm", "property": "optical response and colour of a metal", "method": {"name": "r²SCAN", "program": "dft", "known_error": "In our tests on 21 metals, its reflectance near 633 nm missed the measured one by 4 percentage points in the median, but by 19 to 28 in copper, TiN and AuAl₂, and in an earlier test by 38 in VN."}, "notes": ["The spectrum is that of independent particles, without local fields or spin–orbit coupling. The free electrons' damping isn't calculated, but taken as 0.1 eV. The transitions between bands are smeared by 0.1 eV, and their lifetimes, which would smooth peaks and dips, are left out.", "A reflectance is a flat surface's at normal incidence, and the colour is that of its mirror reflection in daylight. They and ε are means over polarisations. The film is free-standing and has that mean ε, and the sunlight is AM1.5G. The sphere is far smaller than the wavelength, and a value for a range is a mean over photon energy.", "These are the figures of the magnetic order that is given, and can change much with that order. The plasma energy and colour can be far off if the moments are false.", "The lowest plasmon is taken as the first energy at which ε₁ rises through zero with an ε₂ under 2, or under 5 if that zero is sharp. The strongest peak of energy loss can lie far higher. Over 8 eV ε₁ often grazes zero, so the plasmon can be many eV wide, and another zero could have counted. Its energy hasn't been tested against measurement.", "The remaining notes are on the crystal's structure and ground state.", "r²SCAN puts the magnetic metals Cr, Fe and Co too low in energy beside many of their compounds, so one that has been made can seem unstable, most of all where that element is among its competing phases.", "r²SCAN can give a metal moments that are too large, or that the real one lacks, and can choose the wrong order."], "values": {"unscreened_plasma_energy_of_free_electrons_eV": 4.23, "least_unscreened_plasma_energy_over_polarisations_eV": 4.03, "polarisation_of_plasmon_and_onset": "none, as they are those of the mean ε", "lowest_plasmon_eV": 8.82, "interband_onset_eV": null, "reflectance_percent": {"450 nm": 53, "550 nm": 50, "633 nm": 50, "650 nm": 50}, "permittivity_at_633_nm": {"ε1": 13, "ε2": 21}, "interband_ε2": {"0.5 eV": 32, "0.75 eV": 15, "1 eV": 11, "1.25 eV": 13, "1.5 eV": 18, "2 eV": 21, "3 eV": 27, "5 eV": 9.6}, "colour_CIELAB": {"L*": 76, "a*": 2, "b*": -3, "C*": 3}, "sunlight_absorbed_by_an_opaque_piece_percent": 48, "daylight_through_a_10_nm_film_percent": 20, "width_of_hyperbolic_range_eV": 0.0, "absorption_of_a_small_sphere_in_water_um2_per_um3": {"400 to 700 nm": 8.1, "700 to 1350 nm": 5.5}, "mean_interband_ε2_from_800_to_2500_nm": 16}, "structure": {"cell": {"a": 2.987, "c": 14.921}, "sites": [["Ti", "1a", 0, 0, 0], ["Ti", "2g", 0, 0, 0.2006], ["Ti", "2g", 0, 0, 0.402], ["Fe", "1d", 0.5, 0.5, 0.5], ["Co", "2h", 0.5, 0.5, 0.0999], ["Co", "2h", 0.5, 0.5, 0.299]], "relaxed_in": "r²SCAN", "starting_structure": "a calculated one from the Alexandria database"}, "ground_state": {"method": "r²SCAN", "program": "dft", "energy_above_hull_meV_per_atom": 3, "magnetic_order": "ferrimagnetic"}, "notes_on_the_results": {"notes": ["The free electrons' plasma energy is 4.23 eV (4.3 across c and 4.0 along c). The mean ε₁ first rises through zero at 1.01 eV, but with an ε₂ of 13 that is too damped to count as a plasmon. The lowest zero that is sharp, or has little loss, is the plasmon at 8.82 eV.", "Up to 8 eV, the mean ε₂ of the transitions between bands has a local peak of 28 at 3.1 eV. It is already over 1 at 0.3 eV, the lowest energy that is looked at, so no onset is given. A clear window, in which it stays under 1 just above the plasmon, is looked for only where the plasmon lies under 5 eV.", "Between 0.5 and 5 eV, a small sphere of it in water absorbs with its most prominent peak at 1.00 eV, where its cross-section for each volume is 7.8 μm² per μm³ and ε is −1.4 + 13i for the polarisation that absorbs most. By 5 eV that cross-section has risen further, to 52. The sphere's plasmon needs ε₁ near −3.5 and a small ε₂."]}, "run_times": {"this_property": ["r²SCAN single point with independent-particle optics (10 atoms, 676 k-points, 338-point k-mesh for the optics, 171 bands, k·p interpolation between the k-points, spin-polarised): 4.6 min on 4 vCPUs (AMD EPYC)."]}}